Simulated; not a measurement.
{"formula": "TmPt2Si", "space_group": "Pnma", "property": "electric field gradients and quadrupole couplings", "method": {"name": "r²SCAN", "program": "our DFT code", "known_error": "These runs use's own PAW data, which differ from the ground state's."}, "notes": ["The gradients are for atoms at rest. Vzz is the tensor's principal value of largest size.", "Spin–orbit coupling is left out, which can move the gradients at and beside Pt. In our tests it moved some heavy elements' by next to nothing, and Bi's in Bi₂Se₃ by over half.", "We haven't compared a gradient at Pt with measurement, so the known error doesn't cover it.", "In our tests on five metals of lanthanides with 4f in the core, each relaxed in both codes, our DFT code's and VASP's gradients at atoms other than the lanthanide and Pt differed by up to a quarter, and small ones and their asymmetries by more.", "The remaining notes are on the crystal's structure and ground state.", "Tm is calculated as trivalent, with its 4f electrons held in the core, so their moment and levels are left out. Its PAW file is pslibrary's, regenerated with an added f projector that was set by agreement with VASP.", "The ground state's values with spin–orbit coupling are our DFT code's without it, plus the changes that VASP finds in r²SCAN, since our DFT code can't add it with our PAW files that hold 4f electrons in the core."], "caution": "Some of these results are doubtful; see the notes after them.", "structure": {"cell": {"a": 7.198, "b": 6.916, "c": 5.456}, "sites": [["Tm", "4c", 0.0258, 0.25, 0.1374], ["Pt", "8d", 0.1829, 0.0503, 0.5904], ["Si", "4c", 0.3802, 0.25, 0.8641]], "relaxed_in": "r²SCAN", "starting_structure": "a calculated one from the Materials Project"}, "values": {"sites": {"Tm": {"Vzz_1e21_V_per_m2": null}, "Pt": {"Vzz_1e21_V_per_m2": -16.5, "asymmetry": 0.4, "Vzz_axis": "at 27° to its shortest bond (to Si)"}, "Si": {"Vzz_1e21_V_per_m2": 1.85, "asymmetry": 0.2}}}, "ground_state": {"method": "r²SCAN", "program": "our DFT code", "energy_above_hull_meV_per_atom": 0, "magnetic_order_without_4f_moments": "none"}, "notes_on_the_results": {"notes": ["In 10²¹ V/m², Vzz comes out as −10.3 (asymmetry 0.20) at Tm. That isn't given as a value, since the 4f electrons are frozen as a round shell, which leaves out their own gradient.", "By Löwdin's projections in our DFT code, Pt's d orbitals hold 8.98 electrons, and dxy + dx²−y² − (dxz + dyz)/2 − dz² is +0.10, with z along the axis of Vzz. These counts move charge from anions to cations, so they compare only between sites with like neighbours, and to about 0.03 electron. A positive imbalance makes Vzz more positive, but uneven p orbitals, which aren't counted, often outweigh it.", "The gradient at Pt is what is left of large parts that cancel.", "At Si, a coarser mesh of k-points may change the gradient by up to a quarter, or by 0.04 × 10²¹ V/m² where it is small."]}, "run_times": {"this_property": ["Our DFT code, r²SCAN single point with electric field gradients (16 atoms, 756 k-points): 2.6 min on 4 vCPUs (Intel Xeon).", "Our DFT code, r²SCAN single point with electric field gradients on a coarser k-mesh as a check (16 atoms, 350 k-points): 53 s on 4 vCPUs (Intel Xeon).", "Our DFT code, r²SCAN single point (16 atoms, 350 k-points): 20 s on 16 vCPUs (AMD EPYC).", "Together these used 19 vCPU-minutes."]}}